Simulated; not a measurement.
{"formula": "Sr3Ti2VO9", "space_group": "C2/m", "property": "magnetic ground state among collinear orders", "method": {"name": "r²SCAN+U (U = 1.4 eV on Ti and 1 eV on V)", "program": "dft", "known_error": "On oxides and halides with a U in our tests, it told rightly whether a magnet has a net moment or is an antiferromagnet in 158 of 184, missed measured ordered moments by 0.3 μB on average, and gave an order to 10 of 11 that really have none. Its competing phases and elements may have used one too. Put on one zero, their energies agreed within 0.13 meV per atom in nine of ten, but about one magnetic run in fifty ended in another state."}, "notes": ["The moments are spins alone, and a site's is that within a sphere whose radius is about 0.4 of its atom's shortest bond.", "A label such as O3 counts that element's sites, in the structure's order.", "A U can give moments to a compound with one d electron that really has none, as it does the metal SrVO₃, and VO₂, whose ions really pair.", "With a U, an order of the d orbitals can distort a crystal far more than it really does."], "caution": "Some of these results are doubtful; see the notes after them.", "values": {"magnetic_order": "antiferromagnetic", "kind_of_order_is_decided_in_this_method": true, "net_moment_μB_per_formula_unit": 0.0, "site_moments_μB": {"V": [0.75, -0.75], "O3": [0.03, -0.03]}, "list_of_orders": [{"order": "the ground state's order (spins opposed in half of the V–V pairs at 5.50 Å, all at 5.53 Å and all at 6.75 Å)", "energy_meV_per_magnetic_atom": -12.9}, {"order": "spins opposed in half of the V–V pairs at 5.50 Å, all at 5.53 Å and none at 6.75 Å", "energy_meV_per_magnetic_atom": -12.9}, {"order": "spins opposed in none of the V–V pairs at 5.50 Å, none at 5.53 Å and all at 6.75 Å", "energy_meV_per_magnetic_atom": -1.3}, {"order": "spins opposed in all of the V–V pairs at 5.50 Å, none at 5.53 Å and none at 6.75 Å", "energy_meV_per_magnetic_atom": -1.1}, {"order": "parallel spins", "energy_meV_per_magnetic_atom": 0}]}, "structure": {"cell": {"a": 9.503, "b": 5.532, "c": 6.745, "beta": 90.78}, "sites": [["Sr", "2a", 0, 0, 0], ["Sr", "4i", 0.3334, 0, 0.334], ["Ti", "4i", 0.3347, 0, 0.8319], ["V", "2c", 0, 0, 0.5], ["O", "2b", 0, 0.5, 0], ["O", "4e", 0.25, 0.25, 0], ["O", "4i", 0.1558, 0, 0.6672], ["O", "8j", 0.089, 0.2518, 0.3361]], "relaxed_in": "r²SCAN+U (U = 1.4 eV on Ti and 1 eV on V)", "starting_structure": "a calculated one from the Alexandria database"}, "ground_state": {"method": "r²SCAN+U", "program": "dft", "energy_above_hull_meV_per_atom": 3}, "notes_on_the_results": {"notes": ["By their coarse meshes of k-points, the list's energies can be several meV off.", "The crystal's relaxation began in space group P-3m1 with 15 atoms in the primitive cell, and didn't keep that symmetry.", "Spins are opposed in half of the V–V pairs at 5.50 Å and in all at 5.53 Å. The spins form alternating (1 1 −1) layers, 3.9 Å apart.", "This is the lowest state found from seven collinear starts. The list's distances and energies, per V, are from rougher runs with fewer k-points, on the structure relaxed from parallel spins. With the two compared states relaxed and with the full k-points, this state lies 13.0 meV per V below parallel spins. The list leaves out further states, from +0.2 up.", "The electrons with a U may settle in several states, and this is the lowest that a search found in this cell. The orbitals with a U have less symmetry than the starting structure, and the atoms were free to follow."]}}